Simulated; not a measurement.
{"formula": "MgMoF5", "space_group": "P2_1/c", "property": "orbital make-up of the electronic states", "method": {"name": "r²SCAN+U (U = 2.7 eV on Mo), with Löwdin's projections of the states", "program": "our DFT code", "known_error": "In our tests on eleven compounds of Cr to Ni, VASP's U, which acts on other orbitals than our DFT code's, gave the d states 1 to 9 points more of the valence edge, in one made the lowest empty state another band's, and moved the d states' centre up by up to 0.4 eV and the anion's p down by up to 0.6 in the five where those were compared, while another choice of orbitals often changes a share by 10 to 60% of itself."}, "notes": ["Our DFT code projects the states on free atoms' orbitals, made orthogonal by Löwdin's method, and our own script averages over energy, so counts and shares are approximate.", "A shell's centre is the mean energy of the middle 80% of its filled states, over all its element's atoms, and its marks are the means around their 10% and 90% points. Its count includes its share of the bonds, so a formally empty shell has one too.", "What a shell has below the lowest energy that is counted, as in the 2s bands of N, O and F, is left out, so its count can be short.", "Energies are from the valence-band top, and states are counted down to −12 eV. A shell may have gaps between its marks, so its centre is a mean and needn't be a level. Weight in a distant band can pull a mark far out, and the centre too.", "The U lowers the filled states of the shell that it acts on and raises the empty ones, so these figures depend on its size.", "The shares of the highest filled and the lowest empty state are means over any states that are degenerate with them. Those within 0.3 eV can differ, since a flatter band nearby can outweigh that state.", "The rest of the states lies in shells that aren't named, such as most elements' outer s, or in no orbital, as between the atoms. Most metals' empty p shells aren't projected on, so their neighbours' counts and shares take in part of that weight.", "The remaining notes are on the crystal's structure and ground state.", "The gap in r²SCAN+U may be too narrow, but a U on Mo or W can also open a gap in a crystal that is really a metal.", "r²SCAN+U can choose the wrong magnetic order, or give one to a crystal that really has none."], "caution": "The crystal's structure or ground state is in some doubt; see the notes after the results.", "structure": {"cell": {"a": 5.073, "b": 10.119, "c": 7.653, "beta": 108.72}, "sites": [["Mg", "4e", -0.0239, -0.0078, 0.2845], ["Mo", "4e", 0.3959, 0.2407, 0.1319], ["F", "4e", 0.073, 0.1139, 0.1179], ["F", "4e", 0.1438, 0.1019, 0.5101], ["F", "4e", 0.2623, 0.6394, 0.8284], ["F", "4e", 0.3662, 0.586, 0.2499], ["F", "4e", 0.3492, 0.166, 0.8672]], "relaxed_in": "r²SCAN+U (U = 2.7 eV on Mo)", "starting_structure": "a calculated one from the Alexandria database"}, "values": {"filled_shells": {"Mo 4d": {"electrons_per_atom": 3.8, "centre_eV": -2.57, "lower_mark_eV": -6.4, "upper_mark_eV": -0.1}, "F 2p": {"electrons_per_atom": 5.7, "centre_eV": -4.53, "lower_mark_eV": -6.3, "upper_mark_eV": -3.1}}, "shares_within_0.3_eV_of_the_valence_band_top_percent": {"Mo 4d": 66, "F 2p": 31, "the rest": 3}, "shares_within_0.3_eV_of_the_conduction_band_bottom_percent": {"Mo 4d": 72, "F 2p": 10, "the rest": 18}, "shares_of_the_highest_filled_state_percent": {"Mo 4d": 65, "F 2p": 33, "the rest": 2}, "shares_of_the_lowest_empty_state_percent": {"Mo 4d": 73, "F 2p": 8, "the rest": 19}, "other_spins_edge_below_the_valence_band_top_eV": 2.9, "other_spins_edge_above_the_conduction_band_bottom_eV": 0.47, "top_and_bottom_have_opposite_spins": false}, "ground_state": {"method": "r²SCAN+U", "program": "our DFT code", "energy_above_hull_meV_per_atom": 75, "magnetic_order": "ferromagnetic", "kind_of_order_is_decided_in_this_method": false}, "notes_on_the_results": {"notes": ["The remaining notes are on the crystal's structure and ground state.", "Another structure of this formula, one from the Materials Project in space group C2/c, lies 5 meV per atom below the crystal.", "The magnetic order is undecided, since the lowest states are too close to rank with confidence.", "The gap depends on the order: in r²SCAN+U and on the same k-points, another state, with opposed spins and no net moment, has a gap that is 0.08 eV wider."]}, "run_times": {"this_property": ["Our DFT code, r²SCAN+U single point with density of states (28 atoms, 60 k-points, 576-point k-mesh for the density of states, spin-polarised): 2.0 min on 16 vCPUs (AMD EPYC)."]}}